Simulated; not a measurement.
{"formula": "RuPd4Pt5", "space_group": "P4/mmm", "property": "plasma frequency and Fermi velocity", "method": {"name": "r²SCAN", "program": "The DFT code and BoltzTraP2 26.3.1", "known_error": "In our tests on 28 metals, its plasma frequencies missed the measured ones by 13% in the median and were mostly too high, most of all in the magnets Fe and FeSn, at 1.7 and 2.6 times the measured."}, "notes": ["BoltzTraP2 interpolated the bands from 3468 irreducible k-points. The sums over the Fermi surface are at 300 K, without spin–orbit coupling. The plasma frequency is Drude's, unscreened. All electrons are taken to have one mean free path λ, which isn't calculated. Correlations that make electrons heavier are left out.", "These are the figures of the magnetic order that is given, and can change much with that order."], "caution": "The crystal's structure or ground state is in some doubt; see the notes after the results.", "values": {"plasma_frequency_eV": 5.33, "rms_fermi_velocity_1e5_m_per_s": 3.28, "resistivity_times_mean_free_path_1e-16_ohm_m2": 6.74, "lowest_plasma_frequency_eV": 3.79, "highest_plasma_frequency_eV": 5.95, "resistivity_times_mean_free_path_along_best_axis_1e-16_ohm_m2": 5.32, "resistivity_times_mean_free_path_along_worst_axis_1e-16_ohm_m2": 14.4}, "structure": {"cell": {"a": 2.754, "c": 19.682}, "sites": [["Ru", "1a", 0, 0, 0], ["Pd", "2g", 0, 0, 0.1972], ["Pd", "2g", 0, 0, 0.3996], ["Pt", "1d", 0.5, 0.5, 0.5], ["Pt", "2h", 0.5, 0.5, 0.0945], ["Pt", "2h", 0.5, 0.5, 0.299]], "relaxed_in": "r²SCAN", "starting_structure": "a calculated one from the Alexandria database"}, "ground_state": {"method": "r²SCAN", "program": "dft", "energy_above_hull_meV_per_atom": 10, "magnetic_order": "antiferromagnetic", "kind_of_order_is_decided_in_this_method": false}, "notes_on_the_results": {"notes": ["The plasma frequency is 5.95 eV in the ab plane and 3.79 along c, with a root mean square of 5.33. On their own k-mesh, these sums have 1.51 states per eV and atom at the Fermi level.", "The resistivity times λ is 5.32 × 10⁻¹⁶ Ω m² in the ab plane and 14.4 along c, with a harmonic mean of 6.74.", "The remaining notes are on the crystal's structure and ground state.", "The magnetic order is undecided, since the lowest states are too close to rank with confidence. DFT often gives a metal weak moments that the real one lacks, so this one's may not be real.", "The moments vanish in a run with spin–orbit coupling, so the magnetic order that is given may exist only without it."]}, "run_times": {"this_property": ["r²SCAN single point with band energies, 42 runs (20 atoms, 338 k-points, spin-polarised): from 51 s (bands at 49 k-points) to 6.0 min (bands at 190 k-points) on 16 vCPUs, summing to 76 min.", "BoltzTraP2, band interpolation and Boltzmann transport, 5 runs (20 atoms, 90 bands): from 14 s (260 irreducible k-points) to 53 s (1,332 irreducible k-points) on 4 vCPUs (AMD EPYC), summing to 2.1 min.", "BoltzTraP2, band interpolation and Boltzmann transport (20 atoms, 90 bands, 3,468 irreducible k-points): 3.0 min on 32 vCPUs (AMD EPYC).", "Together these used 22 vCPU-hours."]}}